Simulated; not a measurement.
{"formula": "RbBaCrCl6", "space_group": "P-31c", "property": "orbital make-up of the electronic states", "method": {"name": "r²SCAN+U+rVV10 (U = 1 eV on Cr), with Löwdin's projections of the states", "program": "our DFT code", "known_error": "In our tests on eleven compounds of Cr to Ni, VASP's U, which acts on other orbitals than our DFT code's, gave the d states 1 to 9 points more of the valence edge, in one made the lowest empty state another band's, and moved the d states' centre up by up to 0.4 eV and the anion's p down by up to 0.6 in the five where those were compared, while another choice of orbitals often changes a share by 10 to 60% of itself."}, "notes": ["Our DFT code projects the states on free atoms' orbitals, made orthogonal by Löwdin's method, and our own script averages over energy, so counts and shares are approximate.", "A shell's centre is the mean energy of the middle 80% of its filled states, over all its element's atoms, and its marks are the means around their 10% and 90% points. Its count includes its share of the bonds, so a formally empty shell has one too.", "Energies are from the valence-band top, and states are counted down to −17 eV. A shell may have gaps between its marks, so its centre is a mean and needn't be a level. Weight in a distant band can pull a mark far out, and the centre too.", "The U lowers the filled states of the shell that it acts on and raises the empty ones, so these figures depend on its size.", "The shares of the highest filled and the lowest empty state are means over any states that are degenerate with them. Those within 0.3 eV can differ, since a flatter band nearby can outweigh that state.", "The rest of the states lies in shells that aren't named, such as most elements' outer s, or in no orbital, as between the atoms. Most metals' empty p shells aren't projected on, so their neighbours' counts and shares take in part of that weight.", "The empty d shell of Ba is projected on for the shares, and not for the counts.", "The d shell of Ba is wide enough to take in part of the neighbours' states, so its weight in the filled states can be too high.", "These states are calculated without spin–orbit coupling, which would split Ba 5p and Rb 4p.", "The remaining notes are on the crystal's structure and ground state.", "In our tests on five chlorides and bromides, the gap in r²SCAN with a U was up to 1.5 eV too narrow.", "r²SCAN+U+rVV10 can choose the wrong magnetic order, or give one to a crystal that really has none."], "caution": "The crystal's structure or ground state is in some doubt; see the notes after the results.", "values": {"filled_shells": {"Rb 4p": {"electrons_per_atom": 6.0, "centre_eV": -8.55, "lower_mark_eV": -8.6, "upper_mark_eV": -8.5}, "Ba 5p": {"electrons_per_atom": 6.0, "centre_eV": -10.77, "lower_mark_eV": -11.2, "upper_mark_eV": -10.7}, "Cr 3d": {"electrons_per_atom": 4.4, "centre_eV": -1.76, "lower_mark_eV": -3.9, "upper_mark_eV": -0.1}, "Cl 3p": {"electrons_per_atom": 5.6, "centre_eV": -1.36, "lower_mark_eV": -2.7, "upper_mark_eV": -0.3}}, "shares_within_0.3_eV_of_the_valence_band_top_percent": {"Cl 3p": 75, "Cr 3d": 22, "Ba 5d": 1, "the rest": 2}, "shares_within_0.3_eV_of_the_conduction_band_bottom_percent": {"Cr 3d": 61, "Cl 3p": 31, "Ba 5d": 1, "the rest": 7}, "shares_of_the_highest_filled_state_percent": {"Cl 3p": 61, "Cr 3d": 37, "the rest": 2}, "shares_of_the_lowest_empty_state_percent": {"Cr 3d": 62, "Cl 3p": 28, "Ba 5d": 2, "the rest": 9}, "other_spins_edge_below_the_valence_band_top_eV": 0.06, "other_spins_edge_above_the_conduction_band_bottom_eV": 1.33, "top_and_bottom_have_opposite_spins": false}, "structure": {"cell": {"a": 7.388, "c": 11.76}, "sites": [["Rb", "2b", 0, 0, 0], ["Ba", "2c", "1/3", "2/3", 0.25], ["Cr", "2d", "2/3", "1/3", 0.25], ["Cl", "12i", 0.0705, 0.4083, 0.633]], "relaxed_in": "r²SCAN+U+rVV10 (U = 1 eV on Cr)", "starting_structure": "a calculated one from the Alexandria database"}, "ground_state": {"method": "r²SCAN+U+rVV10", "program": "our DFT code", "energy_above_hull_meV_per_atom": 99, "magnetic_order": "ferromagnetic", "kind_of_order_is_decided_in_this_method": false}, "notes_on_the_results": {"notes": ["The highest energy at which Rb 4p holds most of the states is −8.48 eV, and the next band begins 4.95 eV above that. The highest energy at which Ba 5p holds most of the states is −10.68 eV, and the next band begins 2.10 eV above that.", "The remaining notes are on the crystal's structure and ground state.", "The magnetic order is undecided, since the lowest states are too close to rank with confidence. The spins lie 7.3 Å or more apart and hardly couple, so they would be paramagnetic at all but the lowest temperatures.", "The gap depends on the order: in r²SCAN+U+rVV10 and on the same k-points, another state, with opposed spins and no net moment, has a gap that is 0.05 eV wider."]}, "run_times": {"this_property": ["Our DFT code, r²SCAN+U+rVV10 single point with density of states, 2 runs (18 atoms, 48 k-points, 405-point k-mesh for the density of states, spin-polarised): 75 to 81 s each on 16 vCPUs (Intel Xeon).", "Of these, the runs added for the analysis of the shells (methods run: r²SCAN+U+rVV10) used 22 vCPU-minutes.", "Of these, the runs added for the analysis of the band edges (methods run: r²SCAN+U+rVV10) used 20 vCPU-minutes.", "A calculation may also rest on runs that weren't added for it."]}}